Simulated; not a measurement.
{"formula": "MgZrCoRh", "space_group": "P4mm", "property": "magnetic ground state among collinear orders", "method": {"name": "r²SCAN", "program": "dft", "known_error": "On metals of V to Ni other than oxides and halides in our tests, it told rightly whether a magnet has a net moment or is an antiferromagnet in 82 of 96, made strong magnets' net moments 14% too large on average, and gave moments to 13 of 22 that have no magnetic order. Its competing phases and elements may have used any of our builds. Put on one zero, their energies agreed within 0.13 meV per atom in nine of ten, but about one magnetic run in fifty ended in another state."}, "notes": ["The moments are spins alone, and a site's is that within a sphere whose radius is about 0.4 of its atom's shortest bond.", "r²SCAN puts the magnetic metals Cr, Fe and Co too low in energy beside many of their compounds, so one that has been made can seem unstable, most of all where that element is among its competing phases.", "Plain r²SCAN's moments in the antiferromagnetic metals that we tested were about right where the measured ones are large, but 1 to 2 μB too high where those are about 2 μB or less. Plain r²SCAN also gives moments, small or large, to many metals that have no magnetic order."], "caution": "Some of these results are doubtful; see the notes after them.", "values": {"magnetic_order": "antiferromagnetic", "kind_of_order_is_decided_in_this_method": true, "net_moment_μB_per_formula_unit": 0.0, "site_moments_μB": {"Mg": [0.04, -0.04], "Zr": [0.17, -0.17], "Co": [1.19, -1.19], "Rh": [0.06, -0.06]}, "list_of_orders": [{"order": "the ground state's order (spins opposed in none of the Co–Co pairs at 3.20 Å and all at 6.19 Å)", "energy_meV_per_magnetic_atom": -7.3}, {"order": "spins opposed in none of the Co–Co pairs at 3.20 Å and half at 6.19 Å", "energy_meV_per_magnetic_atom": -2.3}, {"order": "parallel spins", "energy_meV_per_magnetic_atom": 0}, {"order": "spins opposed in half of the Co–Co pairs at 3.20 Å and none at 6.19 Å", "energy_meV_per_magnetic_atom": 52}, {"order": "spins opposed in all of the Co–Co pairs at 3.20 Å and none at 6.19 Å", "energy_meV_per_magnetic_atom": 126}]}, "structure": {"cell": {"a": 3.202, "c": 6.175}, "sites": [["Mg", "1a", 0, 0, 0], ["Zr", "1a", 0, 0, 0.4899], ["Co", "1b", 0.5, 0.5, 0.2507], ["Rh", "1b", 0.5, 0.5, 0.7446]], "relaxed_in": "r²SCAN", "starting_structure": "a calculated one from the Alexandria database"}, "ground_state": {"method": "r²SCAN", "program": "dft", "energy_above_hull_meV_per_atom": 76}, "notes_on_the_results": {"notes": ["By their coarse meshes of k-points, the list's energies can be several meV off.", "Spins are parallel out to 4.53 Å, and opposed in all of the Co–Co pairs at 6.18 Å and in none at 6.40 Å. The spins form alternating (001) layers, 6.2 Å apart.", "This is the lowest state found from nine collinear starts. The list's distances and energies, per Co, are from rougher runs with fewer k-points, on the structure relaxed from parallel spins. With the two compared states relaxed and with the full k-points, this state lies 4.8 meV per Co below parallel spins. The list leaves out further states, from +53 up."]}}